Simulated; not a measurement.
{"formula": "ZrS2", "space_group": "P-3m1", "property": "relaxed structure and ground state", "method": {"name": "BLYP", "program": "dft", "in_general": "The crystal is relaxed with density functional theory in a plane-wave PAW code, using BLYP, a GGA functional, with spin. DFT starts from a learned potential's guess (PET-MAD or PET-OMat) where that lies near the starting structure, and from the starting structure too where the guess goes far. A few collinear magnetic orders are tried wherever a moment survives, and the relaxation keeps the starting symmetry unless such an order lowers it. All this is at 0 K, for perfectly ordered crystals, without zero-point energy, spin–orbit coupling, a Hubbard U or long-range dispersion forces."}, "caution": "Some of these results are doubtful; see the notes after them.", "values": {"volume_Å3_per_atom": 44.58, "density_g_per_cm3": 1.93, "formation_energy_eV_per_atom": -1.662, "band_gap_eV": 1.36, "least_direct_gap_eV": 1.69, "magnetic_order": "none"}, "structure": {"cell": {"a": 3.763, "c": 10.908}, "sites": [["Zr", "1a", 0, 0, 0], ["S", "2d", "1/3", "2/3", 0.1319]], "relaxed_in": "BLYP", "starting_structure": "a calculated one from the Materials Project", "before_relaxation": {"space_group": "P-3m1", "cell": {"a": 3.691, "c": 6.041}, "sites": [["Zr", "1a", 0, 0, 0], ["S", "2d", "1/3", "2/3", 0.2379]]}}, "notes_on_the_results": {"notes": ["Relaxed ZrS₂: space group P-3m1, 3 atoms in the primitive cell, 44.58 Å³ per atom, 1.93 g/cm³", "Neighbours: Zr has 6 S at 2.61 Å [ZrS₆ octahedron]. S has 3 Zr at 2.61 Å. The shortest Zr–Zr distance is 3.76 Å.", "The strongest bonds, judged by their lengths, form layers.", "DFT ends in this structure from a learned potential's guess, which lay near the starting structure.", "Formation energy: −1.662 eV per atom, from hcp Zr (space group P6_3/mmc) and orthorhombic S₈ (space group Fddd).", "Magnetism: no moments survive from a start with parallel spins.", "Band gap (BLYP): 1.36 eV, indirect, from Γ to L. The least direct gap is 1.69 eV, at Γ."], "on_the_method": {"caveats": ["Its layers, chains or molecules are all but unbound in this functional, so its volume probably depends on where the relaxation stopped."]}}, "run_times": {"this_calculation": ["BLYP single point (3 atoms, 144 k-points, spin-polarised): 2 s on 4 vCPUs (Intel Xeon).", "BLYP relaxation, unconverged (3 atoms, 144 k-points, 30 steps): 35 s on 4 vCPUs (Intel Xeon).", "BLYP relaxation, 2 runs (3 atoms): 5 s (72 k-points, 4 steps) and 39 s (400 k-points, 16 steps) on 4 vCPUs (Intel Xeon).", "BLYP single point with band energies, 3 runs (3 atoms, 72 k-points, cell with vacuum): from 3 s (bands at 37 k-points) to 4 s (bands at 76 k-points) on 4 vCPUs, summing to 10 s.", "Together these used 6.1 vCPU-minutes."]}}